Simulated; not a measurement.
{"material": "amorphous Si₅Se₆₃Te₃₂", "nominal_atomic_percent": {"Se": 63.0, "Si": 5.0, "Te": 32.0}, "how_its_cells_were_made": "A learned potential (a NEP) cooled 6 melts of about 100 atoms (starting temperature 1200 K) at 0.7 K/ps, under 0.3 GPa, and another, PET-MAD, annealed them. VASP, in r²SCAN+rVV10 without spin, then relaxed each glass's atoms and volume at 0 K. The melts were cooled under a load, which was chosen to bring six trial glasses near their measured densities. So fast a quench leaves more disorder than a real glass has, and the composition may really crystallise or unmix.", "cell": "Number 6 of 6. One cell's values scatter about the glass's.", "atoms_in_the_cell": {"Se": 63, "Si": 5, "Te": 32}, "structure": {"method": "A learned potential's quench, last relaxed in r²SCAN+rVV10 by our DFT code.", "cubic_cell_side_angstrom": 14.719, "positions_angstrom": {"Se": [[7.93, 3.67, 7.27], [12.45, 1.42, 9.71], [2.59, 0.51, 0.08], [0.73, 13.31, 3.4], [14.6, 3.58, 14.39], [6.03, 12.38, 10.13], [2.62, 9.97, 1.66], [7.29, 13.49, 8.47], [13.42, 10.19, 13.51], [6.84, 7.21, 0.08], [14.63, 4.86, 2.95], [8.24, 8.31, 7.97], [5.21, 2.25, 4.67], [3.95, 12.18, 13.93], [0.26, 10.85, 5.99], [10.04, 12.53, 4.08], [13.47, 2.12, 12.95], [2.33, 7.32, 8.49], [1.43, 7.06, 0.17], [13.04, 11.72, 8.46], [10.74, 4.14, 12.66], [1.67, 1.44, 9.82], [6.83, 11.47, 5.81], [2.12, 7.22, 4.09], [0.45, 12.48, 1.27], [14.43, 13.66, 12.48], [3.32, 9.47, 12.51], [5.02, 6.23, 5.99], [8.67, 10.06, 11.24], [9.81, 9.96, 0.03], [8.56, 8.51, 3.18], [5.35, 8.44, 6.74], [6.5, 7.4, 11.44], [5.81, 0.43, 7.64], [11.77, 5.8, 1.15], [0.7, 7.17, 11.61], [4.48, 6.76, 0.32], [5.38, 10.29, 9.28], [4.13, 3.37, 8.52], [0.04, 4.06, 8.19], [8.28, 1.98, 12.82], [0.53, 11.43, 12.8], [10.41, 1.93, 0.69], [12.16, 2.17, 2.33], [3.64, 1.9, 13.26], [13.91, 8.66, 2.73], [11.75, 12.11, 10.47], [7.01, 14.64, 12.79], [3.91, 4.98, 11.89], [14.25, 1.38, 5.46], [10.44, 4.83, 4.41], [7.82, 6.52, 2.15], [9.14, 10.92, 5.56], [11.42, 13.94, 5.34], [3.18, 2.3, 3.57], [11.78, 6.78, 4.81], [1.96, 11.78, 9.45], [14.26, 8.64, 6.33], [9.96, 6.25, 12.17], [10.88, 13.52, 13.41], [2.45, 13.64, 6.31], [12.4, 9.22, 11.59], [10.57, 9.04, 2.03]], "Si": [[13.17, 4.01, 1.41], [13.04, 6.53, 2.9], [3.16, 8.63, 14.55], [1.36, 8.15, 2.16], [7.19, 8.92, 9.97]], "Te": [[8.35, 1.24, 1.97], [6.62, 11.61, 2.01], [10.15, 0.83, 8.87], [2.61, 11.06, 6.99], [6.04, 14.44, 4.67], [2.11, 5.21, 7.05], [4.67, 13.89, 1.04], [3.43, 0.4, 11.13], [1.52, 4.78, 11.17], [5.57, 9.85, 4.26], [7.06, 4.0, 13.67], [10.79, 8.14, 8.66], [13.17, 3.59, 6.3], [10.0, 1.23, 6.12], [11.11, 5.25, 8.59], [9.4, 12.47, 0.49], [9.04, 13.74, 11.57], [8.48, 4.87, 9.49], [5.73, 1.88, 9.85], [8.14, 5.35, 5.36], [14.67, 8.16, 8.88], [12.69, 3.88, 10.93], [1.97, 1.85, 5.85], [5.33, 5.53, 9.78], [0.14, 13.47, 9.0], [3.43, 13.3, 3.86], [12.79, 6.77, 12.29], [9.8, 11.07, 9.16], [4.54, 6.54, 3.45], [5.68, 10.31, 14.38], [13.69, 14.29, 0.16], [6.48, 3.28, 1.6]]}}, "density": {"method": "The volume that VASP's r²SCAN+rVV10 gave after the learned potential's quench.", "known_error": "It was about 4% under the measured density in 32 chalcogenide glasses and films.", "g_per_cm3": 4.79}, "thermal_conductivity": {"method": "Calculated by the harmonic theory of Allen and Feldman, in r²SCAN+rVV10 without spin, by our plane-wave PAW DFT code. That relaxed the cell's atoms again at its volume, to 0.003 eV/Å, and found its force constants by perturbation theory, at 300 eV and Γ. They were interpolated to 4×4×4 wavevectors. The long-ranged forces of the Born charges are left out in this cell, where the filled and empty levels at that k-point, which may be a defect's, lie within 0.5 eV, and the levels there are smeared by 0.05 eV. A mode's diffusivity sums its couplings to the others by the heat flux, and we gave that sum's delta function a Gaussian's standard deviation of 0.32 meV, which is four spacings of the lower half of the modes. The modes have Bose–Einstein statistics, and the structure is frozen at every temperature. Anharmonicity, the long free paths of sound waves, any electrons' heat and a film's interfaces are left out.", "known_error": "It usually reads low, and it failed its check on changes. For about 35 chalcogenide glasses and films at room temperature, it gave a median of about 0.75 of the measured value, and 0.6 to 1.15 for eight in ten. Most bulk selenides read about 0.7, as did Ge₂Sb₂Te₅, the best-measured film, while one laboratory's films and two Te-rich glasses mostly read high. It followed the changes among bulk Ge–Ga–Se glasses, but among like tellurides it did worse than assuming none. Other temperatures are unchecked, and many such glasses soften or crystallise below 600 K.", "cautions": ["Some of these results are doubtful; see the notes after them."], "at_300_k_w_per_m_k": 0.142, "along_x_y_and_z_at_300_k_w_per_m_k": [0.137, 0.152, 0.138], "by_temperature_w_per_m_k": {"100 K": 0.135, "150 K": 0.139, "200 K": 0.141, "250 K": 0.142, "300 K": 0.142, "400 K": 0.143, "500 K": 0.143, "600 K": 0.143}, "notes_on_the_results": {"cautions": ["In this cell, some interpolated modes away from Γ are imaginary, and are left out."]}}, "run_times": ["r²SCAN+rVV10 relaxation, perturbation theory and Allen–Feldman sums in our DFT code (100 atoms): 1,150 s on 16 vCPUs (AMD EPYC)."]}